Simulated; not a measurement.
{"formula": "Rb2AgNbSe4", "space_group": "Fddd", "property": "shifts of the vibrations at Γ with pressure", "method": {"name": "harmonic modes at Γ, from force constants by displacements in r²SCAN+rVV10, in cells with 2% less and more volume, with the shape and atoms relaxed", "program": "The DFT code, with our own scripts for the modes and their slopes", "known_error": "In our tests on 14 insulators without moments, half of 62 measured slopes, all under 10 cm⁻¹ per GPa, were met within 0.4, and nine in ten within 1.1."}, "notes": ["A Grüneisen parameter is −d ln ν/d ln V, and a slope is that times the frequency over the bulk modulus, both at zero pressure and 0 K.", "Under 50 cm⁻¹ neither a Grüneisen parameter nor a slope counts as a value, since a small error in the forces can change them much.", "In our tests, two codes' Grüneisen parameters differed by up to 0.15 for lines above 170 cm⁻¹, and mostly by up to 0.4 for those from 90 to 150, and none under 90 was compared. For a line near 90 cm⁻¹ that pressure softens fast, they were −5.9 and −4.4.", "Polar modes are taken at their transverse frequencies.", "The remaining notes are on the crystal's structure and ground state.", "r²SCAN+rVV10 puts Cu's and Ag's filled d levels too high, so such a compound's gap is typically 0.6 to 1.1 eV too narrow, and can close."], "values": {"highest_mode_slope_cm-1_per_GPa": 3.7, "highest_mode_gruneisen_parameter": 0.21, "least_gruneisen_parameter_of_modes_from_50_cm-1": 0.15, "modes": [{"frequency_cm-1": 20, "symmetry": "B3g", "allowed_in": "Raman", "gruneisen_parameter": null, "slope_cm-1_per_GPa": null, "kinetic_energy_and_motion": "Rb 55%, Se 45%"}, {"frequency_cm-1": 22, "symmetry": "B2g", "allowed_in": "Raman", "gruneisen_parameter": null, "slope_cm-1_per_GPa": null, "kinetic_energy_and_motion": "Se 48%, Ag 27%"}, {"frequency_cm-1": 26, "symmetry": "B3g", "allowed_in": "Raman", "gruneisen_parameter": null, "slope_cm-1_per_GPa": null, "kinetic_energy_and_motion": "Se 52%, Ag 20%, Nb 16%"}, {"frequency_cm-1": 39, "symmetry": "B1g", "allowed_in": "Raman", "gruneisen_parameter": null, "slope_cm-1_per_GPa": null, "kinetic_energy_and_motion": "Ag 63%, Se 32%"}, {"frequency_cm-1": 43, "symmetry": "B3u", "allowed_in": "infrared", "gruneisen_parameter": null, "slope_cm-1_per_GPa": null, "kinetic_energy_and_motion": "Se 60%, Rb 39%"}, {"frequency_cm-1": 44, "symmetry": "B2u", "allowed_in": "infrared", "gruneisen_parameter": null, "slope_cm-1_per_GPa": null, "kinetic_energy_and_motion": "Rb 54%, Ag 23%, Se 22%"}, {"frequency_cm-1": 48, "symmetry": "B2g", "allowed_in": "Raman", "gruneisen_parameter": null, "slope_cm-1_per_GPa": null, "kinetic_energy_and_motion": "Rb 80%"}, {"frequency_cm-1": 50, "symmetry": "B1u", "allowed_in": "infrared", "gruneisen_parameter": null, "slope_cm-1_per_GPa": null, "kinetic_energy_and_motion": "Ag 53%, Se 35%"}, {"frequency_cm-1": 55, "symmetry": "B3u", "allowed_in": "infrared", "gruneisen_parameter": 3.1, "slope_cm-1_per_GPa": 9.4, "kinetic_energy_and_motion": "Rb 51%, Se 45%"}, {"frequency_cm-1": 62, "symmetry": "B2g", "allowed_in": "Raman", "gruneisen_parameter": 1.4, "slope_cm-1_per_GPa": 4.7, "kinetic_energy_and_motion": "Se 44%, Ag 29%, Rb 19%"}, {"frequency_cm-1": 66, "symmetry": "B1g", "allowed_in": "Raman", "gruneisen_parameter": 2.3, "slope_cm-1_per_GPa": 8.2, "kinetic_energy_and_motion": "Se 57%, Rb 24%"}, {"frequency_cm-1": 67, "symmetry": "B2u", "allowed_in": "infrared", "gruneisen_parameter": 2.1, "slope_cm-1_per_GPa": 7.7, "kinetic_energy_and_motion": "Rb 37%, Se 30%, Ag 26%"}, {"frequency_cm-1": 68, "symmetry": "B3g", "allowed_in": "Raman", "gruneisen_parameter": 3.0, "slope_cm-1_per_GPa": 11.0, "kinetic_energy_and_motion": "Se 55%, Rb 44%"}, {"frequency_cm-1": 69, "symmetry": "Ag", "allowed_in": "Raman", "gruneisen_parameter": 1.4, "slope_cm-1_per_GPa": 5.1, "kinetic_energy_and_motion": "Rb 86%"}, {"frequency_cm-1": 73, "symmetry": "B1g", "allowed_in": "Raman", "gruneisen_parameter": 2.6, "slope_cm-1_per_GPa": 10.4, "kinetic_energy_and_motion": "Rb 75%, Se 20%"}, {"frequency_cm-1": 78, "symmetry": "B1u", "allowed_in": "infrared", "gruneisen_parameter": 2.6, "slope_cm-1_per_GPa": 11.2, "kinetic_energy_and_motion": "Rb 64%, Se 26%"}, {"frequency_cm-1": 79, "symmetry": "B3u", "allowed_in": "infrared", "gruneisen_parameter": 2.2, "slope_cm-1_per_GPa": 9.3, "kinetic_energy_and_motion": "Rb 84%"}, {"frequency_cm-1": 81, "symmetry": "Au", "allowed_in": "neither Raman nor infrared", "gruneisen_parameter": 1.9, "slope_cm-1_per_GPa": 8.5, "kinetic_energy_and_motion": "Rb 95%"}, {"frequency_cm-1": 81, "symmetry": "B2u", "allowed_in": "infrared", "gruneisen_parameter": 2.0, "slope_cm-1_per_GPa": 9.0, "kinetic_energy_and_motion": "Rb 80%"}, {"frequency_cm-1": 84, "symmetry": "B3g", "allowed_in": "Raman", "gruneisen_parameter": 2.1, "slope_cm-1_per_GPa": 9.4, "kinetic_energy_and_motion": "Rb 87%"}, {"frequency_cm-1": 85, "symmetry": "B2g", "allowed_in": "Raman", "gruneisen_parameter": 1.9, "slope_cm-1_per_GPa": 9.0, "kinetic_energy_and_motion": "Rb 86%"}, {"frequency_cm-1": 103, "symmetry": "Au", "allowed_in": "neither Raman nor infrared", "gruneisen_parameter": 0.8, "slope_cm-1_per_GPa": 4.3, "kinetic_energy_and_motion": "Se 95%"}, {"frequency_cm-1": 106, "symmetry": "B1u", "allowed_in": "infrared", "gruneisen_parameter": 0.7, "slope_cm-1_per_GPa": 4.1, "kinetic_energy_and_motion": "Se 79%, Nb 16%"}, {"frequency_cm-1": 107, "symmetry": "Ag", "allowed_in": "Raman", "gruneisen_parameter": 1.5, "slope_cm-1_per_GPa": 8.6, "kinetic_energy_and_motion": "Se 86%"}, {"frequency_cm-1": 107, "symmetry": "B2u", "allowed_in": "infrared", "gruneisen_parameter": 0.4, "slope_cm-1_per_GPa": 2.3, "kinetic_energy_and_motion": "Se 80%, Nb 17%"}, {"frequency_cm-1": 108, "symmetry": "B1g", "allowed_in": "Raman", "gruneisen_parameter": 0.5, "slope_cm-1_per_GPa": 3.2, "kinetic_energy_and_motion": "Se 75%, Nb 22%"}, {"frequency_cm-1": 116, "symmetry": "B2g", "allowed_in": "Raman", "gruneisen_parameter": 0.8, "slope_cm-1_per_GPa": 5.3, "kinetic_energy_and_motion": "Se 77%, Nb 19%"}, {"frequency_cm-1": 120, "symmetry": "B3u", "allowed_in": "infrared", "gruneisen_parameter": 0.7, "slope_cm-1_per_GPa": 4.3, "kinetic_energy_and_motion": "Ag 53%, Se 36%"}, {"frequency_cm-1": 124, "symmetry": "B3g", "allowed_in": "Raman", "gruneisen_parameter": 0.9, "slope_cm-1_per_GPa": 5.8, "kinetic_energy_and_motion": "Ag 52%, Se 36%"}, {"frequency_cm-1": 136, "symmetry": "B1u", "allowed_in": "infrared", "gruneisen_parameter": 1.0, "slope_cm-1_per_GPa": 7.3, "kinetic_energy_and_motion": "Se 72%, Ag 27%"}, {"frequency_cm-1": 137, "symmetry": "B1g", "allowed_in": "Raman", "gruneisen_parameter": 0.9, "slope_cm-1_per_GPa": 7.0, "kinetic_energy_and_motion": "Se 73%, Ag 27%"}, {"frequency_cm-1": 140, "symmetry": "B2g", "allowed_in": "Raman", "gruneisen_parameter": 0.9, "slope_cm-1_per_GPa": 7.2, "kinetic_energy_and_motion": "Se 71%, Ag 27%"}, {"frequency_cm-1": 140, "symmetry": "B2u", "allowed_in": "infrared", "gruneisen_parameter": 1.0, "slope_cm-1_per_GPa": 7.5, "kinetic_energy_and_motion": "Se 70%, Ag 27%"}, {"frequency_cm-1": 153, "symmetry": "Ag", "allowed_in": "Raman", "gruneisen_parameter": 0.6, "slope_cm-1_per_GPa": 4.6, "kinetic_energy_and_motion": "Se 100%"}, {"frequency_cm-1": 153, "symmetry": "Au", "allowed_in": "neither Raman nor infrared", "gruneisen_parameter": 0.6, "slope_cm-1_per_GPa": 4.7, "kinetic_energy_and_motion": "Se 100%"}, {"frequency_cm-1": 171, "symmetry": "B3u", "allowed_in": "infrared", "gruneisen_parameter": 0.55, "slope_cm-1_per_GPa": 5.1, "kinetic_energy_and_motion": "Se 71%, Ag 22%"}, {"frequency_cm-1": 172, "symmetry": "B3g", "allowed_in": "Raman", "gruneisen_parameter": 0.53, "slope_cm-1_per_GPa": 5.0, "kinetic_energy_and_motion": "Se 72%, Ag 20%"}, {"frequency_cm-1": 244, "symmetry": "Au", "allowed_in": "neither Raman nor infrared", "gruneisen_parameter": 0.15, "slope_cm-1_per_GPa": 2.0, "kinetic_energy_and_motion": "Se 100%; stretches Nb–Se"}, {"frequency_cm-1": 247, "symmetry": "Ag", "allowed_in": "Raman", "gruneisen_parameter": 0.22, "slope_cm-1_per_GPa": 3.0, "kinetic_energy_and_motion": "Se 100%; stretches Nb–Se"}, {"frequency_cm-1": 310, "symmetry": "B3u", "allowed_in": "infrared", "gruneisen_parameter": 0.22, "slope_cm-1_per_GPa": 3.8, "kinetic_energy_and_motion": "Nb 64%, Se 35%; stretches Nb–Se"}, {"frequency_cm-1": 311, "symmetry": "B3g", "allowed_in": "Raman", "gruneisen_parameter": 0.23, "slope_cm-1_per_GPa": 3.9, "kinetic_energy_and_motion": "Nb 62%, Se 37%; stretches Nb–Se"}, {"frequency_cm-1": 313, "symmetry": "B2u", "allowed_in": "infrared", "gruneisen_parameter": 0.17, "slope_cm-1_per_GPa": 3.0, "kinetic_energy_and_motion": "Nb 60%, Se 39%; stretches Nb–Se"}, {"frequency_cm-1": 316, "symmetry": "B1u", "allowed_in": "infrared", "gruneisen_parameter": 0.22, "slope_cm-1_per_GPa": 3.7, "kinetic_energy_and_motion": "Nb 58%, Se 41%; stretches Nb–Se"}, {"frequency_cm-1": 317, "symmetry": "B2g", "allowed_in": "Raman", "gruneisen_parameter": 0.19, "slope_cm-1_per_GPa": 3.2, "kinetic_energy_and_motion": "Nb 59%, Se 41%; stretches Nb–Se"}, {"frequency_cm-1": 322, "symmetry": "B1g", "allowed_in": "Raman", "gruneisen_parameter": 0.21, "slope_cm-1_per_GPa": 3.7, "kinetic_energy_and_motion": "Nb 56%, Se 43%; stretches Nb–Se"}], "bulk_modulus_GPa": 18, "percent_change_of_axes_for_1_percent_of_volume": {"a": 0.13, "b": 0.47, "c": 0.4}}, "structure": {"origin_choice": 2, "cell": {"a": 6.072, "b": 13.82, "c": 24.089}, "sites": [["Rb", "16g", 0.125, 0.125, 0.4435], ["Ag", "8a", 0.125, 0.125, 0.125], ["Nb", "8b", 0.125, 0.125, 0.625], ["Se", "32h", 0.0959, 0.2712, 0.9338]], "relaxed_in": "r²SCAN+rVV10", "starting_structure": "a measured one from the Crystallography Open Database"}, "ground_state": {"method": "r²SCAN+rVV10", "program": "dft", "energy_above_hull_meV_per_atom": 0, "magnetic_order": "none"}, "notes_on_the_results": {"notes": ["A separate calculation of its harmonic spectrum, by frozen waves, found no imaginary mode at its own wavevectors."]}, "run_times": {"this_property": ["r²SCAN+rVV10 relaxation in a fixed cell, 6 runs (16 atoms, 80 k-points): from 13 s (3 steps) to 24 s (4 steps) on 16 vCPUs (AMD EPYC), summing to 1.8 min.", "r²SCAN+rVV10 finite-difference Γ-point phonons with their ground state, 3 runs (16 atoms, 48 k-points): 89 s to 3.2 min each on 16 vCPUs, summing to 6.9 min.", "Together these used 2.3 vCPU-hours."]}}